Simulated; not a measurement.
{"formula": "Mg3Zr2Pt2", "space_group": "R-3m", "property": "optical response and colour of a metal", "method": {"name": "r²SCAN", "program": "dft", "known_error": "In our tests on 21 metals, its reflectance near 633 nm missed the measured one by 4 percentage points in the median, but by 19 to 28 in copper, TiN and AuAl₂, and in an earlier test by 38 in VN."}, "notes": ["The spectrum is that of independent particles, without local fields or spin–orbit coupling. The free electrons' damping isn't calculated, but taken as 0.1 eV. The transitions between bands are smeared by 0.1 eV, and their lifetimes, which would smooth peaks and dips, are left out.", "A reflectance is a flat surface's at normal incidence, and the colour is that of its mirror reflection in daylight. They and ε are means over polarisations. The film is free-standing and has that mean ε, and the sunlight is AM1.5G. The sphere is far smaller than the wavelength, and a value for a range is a mean over photon energy.", "The lowest plasmon is taken as the first energy at which ε₁ rises through zero with an ε₂ under 2, or under 5 if that zero is sharp. The strongest peak of energy loss can lie far higher. Over 8 eV ε₁ often grazes zero, so the plasmon can be many eV wide, and another zero could have counted. Its energy hasn't been tested against measurement."], "values": {"unscreened_plasma_energy_of_free_electrons_eV": 2.4, "least_unscreened_plasma_energy_over_polarisations_eV": 2.33, "polarisation_of_plasmon_and_onset": "none, as they are those of the mean ε", "lowest_plasmon_eV": 14.01, "interband_onset_eV": null, "reflectance_percent": {"450 nm": 49, "550 nm": 50, "633 nm": 47, "650 nm": 47}, "permittivity_at_633_nm": {"ε1": 4.7, "ε2": 17}, "interband_ε2": {"0.5 eV": 54, "0.75 eV": 30, "1 eV": 27, "1.25 eV": 26, "1.5 eV": 14, "2 eV": 18, "3 eV": 11, "5 eV": 10}, "colour_CIELAB": {"L*": 76, "a*": 0, "b*": 1, "C*": 1}, "sunlight_absorbed_by_an_opaque_piece_percent": 48, "daylight_through_a_10_nm_film_percent": 26, "width_of_hyperbolic_range_eV": 0.0, "absorption_of_a_small_sphere_in_water_um2_per_um3": {"400 to 700 nm": 17, "700 to 1350 nm": 6.5}, "mean_interband_ε2_from_800_to_2500_nm": 28}, "structure": {"cell": {"a": 4.732, "c": 21.387}, "sites": [["Mg", "3a", 0, 0, 0], ["Mg", "6c", 0, 0, 0.137], ["Zr", "6c", 0, 0, 0.3907], ["Pt", "6c", 0, 0, 0.2627]], "relaxed_in": "r²SCAN", "starting_structure": "a guess, made by putting other elements into another crystal's structure, and relaxing or resizing it with learned potentials"}, "ground_state": {"method": "r²SCAN", "program": "dft", "energy_above_hull_meV_per_atom": 5, "magnetic_order": "none"}, "notes_on_the_results": {"notes": ["The free electrons' plasma energy is 2.40 eV (2.3 across c and 2.5 along c). The mean ε₁ first rises through zero at 0.74 eV, but with an ε₂ of 32 that is too damped to count as a plasmon. The lowest zero that is sharp, or has little loss, is the plasmon at 14.01 eV.", "Up to 8 eV, the mean ε₂ of the transitions between bands has a local peak of 11 at 5.4 eV. It is already over 1 at 0.3 eV, the lowest energy that is looked at, so no onset is given. A clear window, in which it stays under 1 just above the plasmon, is looked for only where the plasmon lies under 5 eV.", "At 633 nm, by axis, ε is 5.9 + 14i across c and 2.4 + 23i along c. Depending on the polarisation, it reflects 43% across c and 54% along c, a contrast of 11 points.", "Between 0.5 and 5 eV, a small sphere of it in water absorbs with its most prominent peak at 3.44 eV, where its cross-section for each volume is 37 μm² per μm³ and ε is −0.59 + 6.3i for the polarisation that absorbs most. The sphere's plasmon needs ε₁ near −3.5 and a small ε₂.", "From 2.09 eV to 2.90 eV, ε₁ is negative for one polarisation and positive for another, and that is the widest of several such stretches. But to count as hyperbolic it has to be larger in size than ε₂ in both, and no such range is 0.05 eV wide. Within that stretch it comes nearest at 2.55 eV, where ε is 2.8 + 14i across c and −3.3 + 16i along c."]}, "run_times": {"this_property": ["r²SCAN single point with independent-particle optics (7 atoms, 500 k-points, 107 bands, k·p interpolation between the k-points): 50 s on 4 vCPUs (AMD EPYC)."]}}